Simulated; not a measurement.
{"formula": "Ag2ZnAuCl6", "space_group": "P1", "property": "band gap", "method": {"name": "HSE06, without phonons or spin–orbit coupling, but for the values that name the coupling", "program": "dft", "known_error": "We have no test on such magnets, and in our tests on 44 magnetic insulators of 3d metals HSE06 missed the measured gap by 0.7 eV on average."}, "notes": ["Whether the gap is direct is judged in the zone of the magnetic cell, which is twice as large as the crystal's primitive cell and folds its bands.", "That is with the moments along c, and is only an estimate, since a magnet's band edges may be other states in the two methods.", "The remaining notes are on the crystal's structure and ground state.", "r²SCAN+rVV10 can choose the wrong magnetic order, or give one to a crystal that really has none."], "caution": "The crystal's structure or ground state is in some doubt; see the notes after the results.", "values": {"band_gap_eV": 1.7, "gap_type": "indirect", "least_direct_gap_eV": 1.74, "band_gap_with_spin_orbit_eV": 1.67, "sizes_of_the_largest_moments_within_atomic_spheres_μB": {"Au": 0.46, "Cl": 0.13}}, "structure": {"cell": {"a": 4.878, "b": 6.401, "c": 8.3, "alpha": 77.81, "beta": 82.79, "gamma": 72.65}, "sites": [["Ag", "1a", 0, 0, 0], ["Ag", "1a", 0.3379, 0.5621, 0.9309], ["Zn", "1a", 0.9886, 0.4389, 0.2996], ["Au", "1a", 0.4652, 0.1246, 0.6053], ["Cl", "1a", 0.174, 0.8617, 0.685], ["Cl", "1a", 0.4091, 0.1481, 0.3171], ["Cl", "1a", 0.4901, 0.121, 0.8954], ["Cl", "1a", 0.7239, 0.4152, 0.5419], ["Cl", "1a", 0.8418, 0.4527, 1.0449], ["Cl", "1a", 1.1376, 0.7451, 0.2684]], "relaxed_in": "r²SCAN+rVV10", "starting_structure": "a calculated one from the Alexandria database"}, "ground_state": {"method": "r²SCAN+rVV10", "program": "dft", "energy_above_hull_meV_per_atom": 80, "band_gap_eV": 0.75, "band_gap_with_spin_orbit_eV": 0.73, "magnetic_order": "antiferromagnetic"}, "notes_on_the_results": {"notes": ["The gap with spin–orbit coupling is HSE06's, less the 0.03 eV that the coupling takes from the gap in r²SCAN+rVV10 on this structure.", "The remaining notes are on the crystal's structure and ground state.", "The crystal's relaxation moved far from the starting structure.", "A non-collinear magnetic order, of which none was calculated, is likely to be lower."]}, "run_times": {"this_property": ["HSE06 single point with band energies (20 atoms, 24 k-points, bands at 10 k-points, spin-polarised): 52 s on 32 vCPUs (AMD EPYC)."]}}